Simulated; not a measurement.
{"formula": "ScNi2Sn", "space_group": "Fm-3m", "property": "vacancy", "of": {"defect": "Sc vacancy", "charge": 0}, "method": {"name": "r²SCAN supercell, relaxed in a fixed cell", "program": "dft", "known_error": "In 25 pure metals the vacancy's energy was 0.3 eV from the measured one on average and up to 1.1 eV off; no alloy or metallic compound was checked, and of magnetic compounds only two oxides, whose O vacancies were 0.3 and 0.9 eV too high."}, "notes": ["It is in a supercell of 64 atoms that repeats every 10.8 Å.", "In the compound the chemical potential of Sc is at most its element's, and wherever it is lower, the vacancy costs less by as much.", "The values leave out spin–orbit coupling."], "structure": {"cell": {"a": 6.21}, "sites": [["Sc", "4a", 0, 0, 0], ["Ni", "8c", 0.25, 0.25, 0.25], ["Sn", "4b", 0.5, 0.5, 0.5]], "relaxed_in": "r²SCAN", "starting_structure": "a measured one from the Crystallography Open Database"}, "values": {"formation_energy_with_its_atom_put_in_its_element_eV": 1.76, "the_same_with_no_atom_moved_eV": 3.22, "element_as": "hcp Sc (space group P6_3/mmc, ferromagnetic in r²SCAN, unlike the real metal; the moments lower that metal by about 40 meV per Sc atom)", "change_of_net_moment_muB": 0.0}, "ground_state": {"method": "r²SCAN", "program": "dft", "energy_above_hull_meV_per_atom": 5, "magnetic_order": "none"}, "notes_on_the_results": {"notes": ["Relaxing moves the nearest atoms: 8 Ni by 0.10 to 1.12 Å inwards; 6 Sn by 0.10 Å outwards. The distances that shorten by 0.4 Å or more, to under 3.6 Å, are 12 Ni–Ni from 3.10 to 2.54 Å and 6 Ni–Ni from 4.39 to 2.56 Å.", "A learned potential (PET-OMat) gave DFT its first guess. It also pushed the atoms around this vacancy to look for other minima, and the lowest that it reached in that way led DFT to the form that counts. Such a search can miss a still lower one. Also relaxed: the same site from the undistorted crystal, 1.32 eV higher (its largest move is Sn's 0.11 Å). That comparison is only on the relaxation's coarser k-points."]}, "run_times": {"this_property": ["The learned potential PET-OMat, relaxations of a supercell with a vacancy (63 atoms, 1 defect position): 31 s on 16 vCPUs (Intel Xeon).", "r²SCAN relaxation in a fixed cell, 3 runs (3×3×3 k-mesh): from 21 s (63 atoms, 5 steps) to 30 s (63 atoms, 4 steps) on 16 vCPUs (AMD EPYC), summing to 77 s.", "r²SCAN single point, 6 runs (63 atoms): from 15 s (3×3×3 k-mesh) to 1.7 min (6×6×6 k-mesh) on 16 vCPUs (AMD EPYC), summing to 4.7 min.", "r²SCAN single point, 2 runs (4 atoms): 5 s (432 k-points) and 8 s (3,456 k-points) on 4 vCPUs (AMD EPYC).", "Together these used 1.7 vCPU-hours.", "Its runs, timed or not, include those on the perfect crystal, but not any shared ones behind its element's energy."]}}